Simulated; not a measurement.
{"molecule": "SiF3(NMe2)", "what": "The cross section and rate for the ionisation of (dimethylamino)trifluorosilane by electrons, with its polarisability, in the gas", "formula": "C2H6F3NSi", "ligands": {"NMe2": "dimethylamido"}, "about": "Each species is calculated as one molecule in vacuum, in its lowest form found. Molecules are chosen to fill series, and some have never been made.", "series": ["The ions of MF3(NMe2), in the gas", "The ions of Si(NMe2)X3, in the gas", "The ions of SiF3X, in the gas", "The ions of SiFₙ(NMe2), in the gas", "The ions of SiF₄₋ₙ(NMe2)ₙ, in the gas"], "method": {"structure": "The lowest form found of the neutral, a singlet, from starts that the learned potential OrbMol-v2 proposed. It was relaxed in ωB97X-D3(BJ), in PySCF.", "cross_section": "The binary-encounter-Bethe (BEB) model of Kim and Rudd (Phys. Rev. A 50, 3954), a formula with no fitted constant, on the binding and kinetic energies of Hartree–Fock orbitals from PySCF 2.15.1. Those are in def2-TZVP. The level with the largest share (99%) of the orbital that ωB97X-D3(BJ)'s ion lacks is moved to ωB97M-V's vertical ionisation energy, as is any that lies above that, and the others keep Hartree–Fock's energies, which are often too deep. The rates depend strongly on those levels, so they're rougher than the peak. It's the total over all the ions that a collision gives, but leaves out excitation followed by autoionisation. Orbitals of like energies are listed together. Atoms beyond Ne have that basis uncontracted, and SBKJC core potentials, after Huo and Kim (Chem. Phys. Lett. 319, 576). Ionisation from those cores is left out.", "on_G₀W₀'s_levels": "The same sum, on ωB97X-D3(BJ)'s orbitals in that basis, with their binding energies from PySCF's G₀W₀ (density-fitted, by analytic continuation), and with no level moved. Each estimates a band of the photoelectron spectrum, without spin–orbit coupling, though beyond about 20 eV a real band often breaks up into satellites. Levels that DFT puts deeper than 40 eV only keep DFT's energies, and are marked so. A level's make-up is Löwdin's, in the free atoms' orbitals.", "dipole_and_polarisability": "ωB97M-V without its VV10 term, in PySCF, with all electrons in x2c-TZVPPall and diffuse functions. The polarisability is the electronic part alone, from the dipole in small static fields."}, "checks_against_measurements": ["On 13 measured peak cross sections of main-group molecules (etchants, CO2 and halides of Si, Ga, Ge and Sn), BEB on Hartree–Fock's levels is off by a mean of 1.54 Å² (20.6%), and it misses the limits that were set beforehand (20% in values, 50% in their differences, and 85% of those with the right sign). Its mean signed error is -9.8%, and its largest is 3.71 Å². Its differences between related molecules are 38% off, and 10 of the 11 that are clearly not zero have the right sign. On those 13, BEB on G₀W₀'s levels is off by 22.7%, and misses the limits too. On 7 more (alcohols, oxides of nitrogen and C2H2), which are too few to judge, the two are off by 12.5% and 20.6%, or 16.1% and 19.5% with a rough value for SiMe4.", "The rates, and the cross sections away from the peak, aren't checked.", "On 240 measured photoelectron bands up to 20 eV, of 50 small closed-shell molecules with no metal (matched in order), G₀W₀ is off by a mean of 0.24 eV (1.6%) and at most 1.0 eV, which passes the limit of 3% that was set beforehand. On 58 measured first bands of closed shells, many with heavy atoms, G₀W₀ is off by a mean of 0.15 eV (1.3%) and at most 0.5 eV, which passes the limit of 3% that was set beforehand. Radicals' aren't checked.", "On 16 measured polarisabilities (of hydrides, halides, three metallocenes and OsO4), ωB97M-V is off by a mean of 0.31 Å³ (3.6%), which passes the limit of 6% that was set beforehand, as do its trends. It had no case like this one, so this counts as unchecked."], "vertical_ionisation_energy_eV": {"ωB97M-V": 9.54, "PBE0-D3(BJ)": 9.41, "r²SCAN-D4": 9.25, "B2GP-PLYP-D3(BJ)": 9.57, "CCSD(T)": 9.67}, "Hartree–Fock_orbitals_[binding_eV,kinetic_eV,electrons]": [[10.7, 42.4, 2, "moved to the ionisation energy"], [14.5, 37.4, 2], [14.6, 33.3, 2], [15.3, 27.6, 2], [16.9, 43.6, 2], [17.3, 43.0, 2], [17.5, 88.3, 2], [17.7, 51.0, 2], [18.1, 76.4, 4], [18.7, 79.9, 4], [19.6, 59.5, 2], [20.1, 76.2, 4], [21.8, 66.8, 2], [24.2, 39.6, 2], [26.5, 37.0, 2], [33.4, 47.1, 2], [43.4, 104.7, 4], [44.2, 97.9, 2], [306.8, 436.0, 4], [423.6, 601.8, 2], [715.7, 1013.4, 6]], "BEB_cross_section_Å²": {"10 eV": 0.0548, "12 eV": 0.31, "15 eV": 0.7, "20 eV": 2.27, "30 eV": 6.07, "50 eV": 9.98, "70 eV": 11.4, "100 eV": 11.8, "200 eV": 10.2, "500 eV": 6.38, "1000 eV": 3.98}, "its_peak": {"eV": 96, "Å²": 11.8}, "BEB_rate_coefficient_for_Maxwellian_electrons_m³_per_s": {"kT = 2 eV": {"value": 1.5e-16, "with_the_methods'_highest_and_lowest_ionisation_energies": [1.4e-16, 1.8e-16]}, "kT = 3 eV": {"value": 1.3e-15, "with_the_methods'_highest_and_lowest_ionisation_energies": [1.2e-15, 1.4e-15]}, "kT = 5 eV": {"value": 9.3e-15, "with_the_methods'_highest_and_lowest_ionisation_energies": [9.1e-15, 9.8e-15]}, "kT = 10 eV": {"value": 5.9e-14, "with_the_methods'_highest_and_lowest_ionisation_energies": [5.9e-14, 6.1e-14]}}, "on_G₀W₀'s_levels": {"G₀W₀_levels_[binding_eV,kinetic_eV,electrons,make-up]": [[9.9, 44.5, 2, "67% N 2p"], [13.6, 41.7, 2, "33% C 2p, 27% N 2p"], [13.9, 34.9, 2, "53% C 2p, 33% H 1s"], [14.6, 28.3, 2, "59% C 2p, 38% H 1s"], [15.4, 90.1, 2, "99% F 2p"], [15.6, 80.6, 4, "84% F 2p"], [16.2, 67.0, 2, "67% F 2p"], [16.4, 36.4, 2, "42% C 2p"], [16.5, 54.2, 2, "42% F 2p, 27% C 2p"], [16.5, 76.3, 4, "85% F 2p"], [17.8, 47.2, 2, "35% F 2p, 22% C 2p"], [18.1, 74.0, 4, "83% F 2p"], [19.7, 64.4, 2, "61% F 2p"], [21.8, 39.8, 2, "25% H 1s, 23% C 2s"], [23.7, 38.2, 2, "47% C 2s, 30% H 1s"], [28.7, 47.9, 2, "47% N 2s, 22% C 2s"], [37.5, 105.6, 4, "88% F 2s"], [38.3, 96.7, 2, "81% F 2s"], [280.7, 435.5, 4, "99% C 1s", "DFT's"], [392.5, 601.3, 2, "100% N 1s", "DFT's"], [673.9, 1012.8, 6, "100% F 1s", "DFT's"]], "BEB_cross_section_Å²": {"10 eV": 0.0155, "12 eV": 0.243, "15 eV": 0.718, "20 eV": 2.92, "30 eV": 7.25, "50 eV": 11.5, "70 eV": 12.9, "100 eV": 13.3, "200 eV": 11.3, "500 eV": 7.08, "1000 eV": 4.4}, "its_peak": {"eV": 92, "Å²": 13.3}, "BEB_rate_coefficient_for_Maxwellian_electrons_m³_per_s": {"kT = 2 eV": 1.4e-16, "kT = 3 eV": 1.4e-15, "kT = 5 eV": 1.1e-14, "kT = 10 eV": 7e-14}, "agreement": "Its first level, at 9.85 eV, is 3% above ωB97M-V's vertical ionisation energy. Its peak is 13% above that on Hartree–Fock's levels, and its rate at kT = 3 eV is 8% above theirs."}, "in_ωB97M-V": {"dipole_moment_D": 2.9, "mean_polarisability_Å³": 8.3}, "atoms_in_ωB97X-D3(BJ)_Å": "Si 0.000 0.000 0.000; F -1.131 0.746 -0.817; F -0.625 -0.651 1.300; F 0.443 -1.224 -0.908; C 2.140 0.800 1.505; N 1.217 1.070 0.413; C 1.603 2.179 -0.446; H 3.147 0.540 1.131; H 2.233 1.686 2.158; H 1.775 -0.034 2.121; H 0.852 2.339 -1.232; H 1.681 3.111 0.142; H 2.579 1.996 -0.931", "run_times": ["ωB97X-D3(BJ) relaxations of a neutral species, with its vibrations, and its single points in four functionals and with spin–orbit coupling, and its ions at that structure, its Hartree–Fock orbitals and its dipole in small fields, in PySCF (13 atoms): 311 s on 8 vCPUs (Intel Xeon).", "ωB97X-D3(BJ) single points of a neutral and its cation, with the neutral's Hartree–Fock orbitals and G0W0 levels, in PySCF (13 atoms): 71 s on 4 vCPUs (Intel Xeon)."]}